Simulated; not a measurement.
{"formula": "SrSn2Se3", "space_group": "Immm", "property": "lattice thermal conductivity", "of": {"temperature_K": 300}, "method": {"name": "harmonic phonons by finite displacements in r²SCAN+rVV10", "program": "Our DFT code for the forces and phonopy 4.13 for the interpolation, with our own scripts for the force constants and sums", "known_error": "In our tests of r²SCAN, 11 of 136 crystals with a measured structure had an imaginary mode, and in 7 crystals whose lowest mode was at 20i to 73i cm⁻¹, VASP's lay within 9 cm⁻¹ of it."}, "notes": ["The values leave out spin–orbit coupling."], "caution": "Some of these results are doubtful; see the notes after them.", "structure": {"cell": {"a": 4.309, "b": 6.078, "c": 12.957}, "sites": [["Sr", "2a", 0, 0, 0], ["Sn", "4i", 0, 0, 0.3343], ["Se", "2d", 0.5, 0, 0.5], ["Se", "4j", 0.5, 0, 0.1714]], "relaxed_in": "r²SCAN+rVV10", "starting_structure": "a calculated one from the Alexandria database"}, "values": {"conductivity_W_per_m_K": null}, "ground_state": {"method": "r²SCAN+rVV10", "program": "our DFT code", "energy_above_hull_meV_per_atom": 56, "magnetic_order": "none"}, "notes_on_the_results": {"notes": ["No conductivity was calculated, since the Boltzmann equation needs every phonon to be real.", "There are imaginary modes at 3 of the 5 wavevectors that were calculated. The lowest calculated mode is 54i cm⁻¹ at Γ. It has 67% of its kinetic energy on Se and 33% on Sn, and moves the atoms mostly along b. Se moves furthest. So the crystal would distort at 0 K, unless zero-point motion prevents it. Heat can make such a structure stable, which harmonic phonons can't show.", "The remaining notes are on the crystal's structure and ground state.", "At its size, the gap in r²SCAN+rVV10 is typically 20 to 40% too narrow, by our tests, and can be under half the real one."]}, "run_times": {"this_property": ["Our DFT code, r²SCAN+rVV10 single point (6 atoms, 384 k-points): 20 s on 4 vCPUs (AMD EPYC).", "Our DFT code, r²SCAN+rVV10 single point, 31 runs: from 16 s (6 atoms, 384 k-points) to 34 s (12 atoms, 192 k-points) on 16 vCPUs (AMD EPYC), summing to 14 min.", "Our DFT code, r²SCAN DFPT permittivity and Born charges with their ground state (6 atoms, 135 k-points, 540-point k-mesh for the density and further k-points of its own for the field's response): 66 s on 16 vCPUs (AMD EPYC).", "phonopy, phonon spectrum and thermal properties from given force constants (6 atoms): 3 s on 4 vCPUs (AMD EPYC).", "phonopy, phonon density of states from given force constants (6 atoms): 2 s on 4 vCPUs (AMD EPYC).", "Together these used 3.9 vCPU-hours."]}}